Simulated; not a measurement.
{"material": "amorphous SiO₂/largely crystalline HfO₂ with an oxide layer of 75% Li and 25% Th", "family": "dipole layers between amorphous silica and largely crystalline hafnia", "design": {"dopant": "Th", "codopant": "Li", "share": 75}, "added_cations_1e14_per_cm2": {"Li": 5.44, "Th": 1.81}, "method": "Learned potentials made this structure. NEP89 quenched the two films, and PET-MAD relaxed them, and then, with every mass set to 25 u, melted the middle of the stack at 5000 K, held it at 3200 K for 4.5 ps, cooled it to 1400 K in 9 ps and then to 100 K, and relaxed it. r²SCAN at 500 eV (PAW, Γ point, dipole correction) then relaxed it for up to 12 steps, towards 0.12 eV/Å. Atoms tagged 0 stayed where the potentials put them, and those tagged 2 moved as one body. The undoped stacks' and crystalline oxides' values were calculated beforehand in the DFT code, with the same PAW files. A threshold shift is the vacuum step of a blank, which is the same stack with a layer of HfO₂, less this stack's.", "check_against_measurements": "This method missed its check: for six elements, differences between mean shifts were 0.32 V off, where 0.25 was allowed and predicting no change gives 0.44. That supports a large change's direction, and not its size. The other quantities are unchecked. No measured shift was compared for Li. No measured shift was compared for Th.", "limits": "There is no silicon channel, gate metal or fixed charge, and the layer was put at the interface by hand. The potentials have no explicit long-range electrostatics. PET-MAD's energies favour large dipoles more than r²SCAN's do, so it probably exaggerates differences between layers. The slab's free faces can set its gap. The melt's height is fixed by an assumed volume for each oxide, which the added thickness mostly repeats.", "note": "This is one small glass. Its step scatters from glass to glass by 0.6 to 1.2 V, depending on the layer, so only the mean of many is a prediction. A state's shares are as the DFT code divides it among the atoms, and another division would give other shares.", "zero_of_the_shifts": "The blank only adds HfO₂ to HfO₂, which should shift nothing, yet its vacuum step lies 0.26 ± 0.05 V from that of the stack with no layer, for an unknown cause. So the zero of these shifts is unsure by about that much, and those from the blank were mostly more negative than the measured ones.", "threshold_shift_of_all_cells_V": {"mean": -0.895, "standard_error": 0.072, "cells": 128, "mean_from_the_stack_with_no_layer": -0.631}, "r2SCAN": {"vacuum_step_hafnia_less_silica_eV": -0.518, "slab_gap_eV": 4.254, "highest_filled_state_shares": {"O": 0.93, "Si": 0.01, "Hf": 0.0, "Li": 0.01, "Th": 0.05}, "lowest_empty_state_shares": {"O": 0.41, "Si": 0.01, "Hf": 0.58, "Li": 0.0, "Th": 0.0}, "threshold_shift_V": -0.821, "largest_force_left_eV_per_angstrom": 0.071, "dopants": {"Li": {"effective_coordination_number": 3.11, "oxygen_bond_angstrom": 1.945, "share_of_its_oxygens_on_Si": 0.47, "share_of_its_oxygens_on_Hf": 0.79}, "Th": {"effective_coordination_number": 5.49, "oxygen_bond_angstrom": 2.333, "share_of_its_oxygens_on_Si": 0.5, "share_of_its_oxygens_on_Hf": 0.5}}, "Si_O_Si_bridges": 41, "oxygens_on_one_Si": 14, "O_O_bonds": 0}, "structure_from_the_learned_potentials": {"cell_angstrom": [10.5, 10.5, 29.0], "elements": "O Si O O O O Si O O O Si O O O Si O O Si O Si O Si O O O Si O Si Si O Si Si O O O O Si O O O O O Si O O O O O Si Si Si Si O O O O O O O O Si O O Si Si Si O O Si O Si O Hf O O O Hf Hf Hf O O O Hf Hf O O O Hf Hf O O Hf O O O O Hf O O Hf Hf Hf O O O O O O Hf O Hf O O O O O Hf O Hf Hf O Hf O Hf O O O O O O Hf O Hf O O O O O Hf Hf O O O O Li Li Th O Li Li O Th O O O Li O Li O", "tags": "101011110110010110111010100010111101110000100001001010100100000101101100222222211122122112121111122112221122211121212121212121212211221212111211111111111111111", "positions_angstrom": [[0.075, 0.532, 12.269], [9.276, 6.598, 9.201], [2.758, 0.619, 11.606], [2.996, 5.014, 5.484], [6.673, 2.634, 13.325], [8.589, 9.348, 12.554], [9.527, 5.412, 11.794], [1.094, 9.873, 16.254], [1.563, 6.036, 7.215], [8.663, 6.314, 10.691], [1.449, 1.417, 12.274], [9.256, 2.443, 7.769], [2.486, 1.594, 9.208], [6.349, 7.745, 12.728], [8.118, 1.306, 7.658], [7.973, 1.179, 11.515], [6.428, 10.25, 13.697], [5.619, 5.34, 8.755], [5.095, 1.204, 10.566], [3.533, 0.675, 10.174], [8.683, 4.04, 12.027], [3.418, 9.474, 7.738], [3.561, 6.229, 12.069], [8.483, 7.932, 8.683], [9.275, 2.563, 19.92], [4.455, 5.193, 6.187], [5.246, 6.572, 5.825], [1.819, 4.564, 6.551], [6.943, 9.183, 12.489], [4.248, 5.209, 7.845], [6.728, 0.755, 10.495], [1.306, 3.957, 10.448], [4.11, 6.747, 14.552], [0.438, 5.158, 11.072], [0.328, 7.123, 9.147], [9.06, 8.05, 17.561], [7.79, 8.3, 16.508], [2.826, 4.436, 10.249], [0.644, 3.569, 9.056], [4.739, 2.2, 7.901], [10.146, 8.079, 6.773], [4.772, 8.794, 7.162], [8.998, 0.452, 12.583], [6.522, 4.073, 8.236], [7.016, 1.912, 6.624], [3.622, 9.763, 9.341], [6.17, 6.789, 8.283], [6.523, 9.698, 10.983], [5.922, 2.996, 7.145], [5.887, 7.631, 6.909], [7.366, 0.45, 14.926], [8.675, 8.676, 7.257], [1.952, 1.86, 13.705], [8.685, 10.321, 7.306], [1.11, 2.71, 11.413], [0.257, 4.085, 6.448], [2.465, 3.141, 7.073], [9.828, 6.183, 13.152], [2.119, 8.528, 7.591], [7.323, 1.287, 9.072], [10.026, 3.853, 7.902], [3.101, 0.407, 7.005], [5.366, 3.873, 5.885], [3.972, 4.843, 11.339], [0.922, 7.451, 7.654], [7.656, 3.88, 13.326], [1.967, 5.327, 13.988], [9.201, 5.213, 8.302], [2.832, 6.634, 13.508], [5.311, 5.275, 10.357], [3.167, 1.871, 7.753], [7.318, 8.254, 6.419], [9.679, 2.467, 21.986], [8.324, 9.471, 23.447], [3.073, 5.967, 23.457], [8.324, 5.966, 23.448], [9.692, 5.966, 21.98], [7.022, 4.214, 23.086], [9.692, 9.468, 21.978], [1.503, 4.781, 18.586], [2.402, 2.204, 18.31], [9.506, 9.351, 19.857], [1.777, 7.717, 23.087], [7.029, 7.718, 23.078], [0.079, 6.24, 16.092], [8.265, 0.731, 21.496], [5.874, 2.469, 23.515], [0.103, 4.921, 14.735], [7.95, 7.933, 19.43], [3.016, 4.209, 21.506], [6.614, 7.888, 17.568], [1.769, 0.719, 23.094], [3.998, 7.599, 17.75], [6.672, 5.191, 13.152], [3.565, 0.294, 14.944], [6.122, 5.461, 16.192], [6.07, 6.511, 14.454], [0.621, 2.467, 23.516], [5.544, 4.215, 21.702], [5.378, 2.36, 17.212], [3.125, 4.027, 19.33], [4.439, 5.967, 21.984], [0.296, 4.215, 21.703], [5.884, 5.972, 23.506], [4.314, 2.448, 19.967], [4.611, 4.193, 17.958], [3.028, 7.719, 21.502], [5.543, 0.721, 21.702], [4.427, 2.468, 21.993], [1.89, 9.863, 19.03], [3.34, 0.735, 19.373], [6.838, 5.958, 19.307], [5.885, 9.466, 23.508], [1.067, 7.548, 18.564], [5.554, 7.719, 21.69], [1.024, 3.476, 15.725], [7.022, 0.72, 23.085], [7.048, 9.704, 19.334], [4.439, 9.469, 21.986], [0.233, 9.43, 17.97], [3.065, 2.47, 23.475], [2.907, 7.894, 19.343], [8.266, 4.208, 21.498], [8.08, 4.175, 19.367], [0.632, 5.971, 23.51], [4.245, 9.395, 19.886], [3.073, 9.47, 23.458], [4.654, 0.672, 17.827], [0.295, 0.722, 21.703], [3.014, 0.731, 21.507], [5.35, 6.14, 17.946], [7.727, 9.861, 16.075], [1.771, 4.214, 23.093], [8.316, 2.469, 23.466], [8.943, 4.588, 17.684], [0.306, 7.718, 21.693], [6.459, 1.552, 15.676], [8.279, 7.719, 21.493], [8.304, 0.836, 19.298], [0.022, 5.867, 18.047], [9.394, 6.024, 19.818], [0.631, 9.464, 23.509], [4.029, 2.835, 15.678], [7.032, 2.486, 18.546], [6.662, 6.294, 11.511], [2.894, 4.383, 15.347], [1.912, 1.487, 16.051], [8.638, 4.1, 14.613], [0.132, 7.919, 13.289], [2.531, 9.132, 14.923], [9.622, 0.593, 17.895], [4.565, 1.787, 13.687], [3.953, 5.982, 19.778], [4.192, 3.628, 12.342], [7.71, 7.455, 15.173], [5.458, 9.413, 18.272], [1.964, 7.962, 13.524], [7.878, 4.68, 16.199], [8.722, 0.92, 14.131]]}, "structure_after_r2SCAN": {"cell_angstrom": [10.5, 10.5, 29.0], "elements": "O Si O O O O Si O O O Si O O O Si O O Si O Si O Si O O O Si O Si Si O Si Si O O O O Si O O O O O Si O O O O O Si Si Si Si O O O O O O O O Si O O Si Si Si O O Si O Si O Hf O O O Hf Hf Hf O O O Hf Hf O O O Hf Hf O O Hf O O O O Hf O O Hf Hf Hf O O O O O O Hf O Hf O O O O O Hf O Hf Hf O Hf O Hf O O O O O O Hf O Hf O O O O O Hf Hf O O O O Li Li Th O Li Li O Th O O O Li O Li O", "tags": "101011110110010110111010100010111101110000100001001010100100000101101100222222211122122112121111122112221122211121212121212121212211221212111211111111111111111", "positions_angstrom": [[0.082, 0.534, 12.232], [9.276, 6.598, 9.201], [2.763, 0.638, 11.606], [2.996, 5.014, 5.484], [6.685, 2.641, 13.275], [8.592, 9.364, 12.554], [9.531, 5.426, 11.79], [1.011, 9.951, 16.18], [1.563, 6.036, 7.215], [8.658, 6.318, 10.685], [1.445, 1.432, 12.269], [9.256, 2.443, 7.769], [2.486, 1.594, 9.208], [6.344, 7.769, 12.72], [8.118, 1.306, 7.658], [7.998, 1.184, 11.483], [6.436, 10.291, 13.675], [5.619, 5.34, 8.755], [5.096, 1.203, 10.562], [3.535, 0.676, 10.173], [8.705, 4.042, 12.013], [3.418, 9.474, 7.738], [3.568, 6.252, 12.05], [8.483, 7.932, 8.683], [9.216, 2.722, 19.876], [4.455, 5.193, 6.187], [5.246, 6.572, 5.825], [1.819, 4.564, 6.551], [6.949, 9.202, 12.487], [4.248, 5.209, 7.845], [6.736, 0.761, 10.495], [1.306, 3.977, 10.444], [4.114, 6.767, 14.536], [0.439, 5.178, 11.06], [0.328, 7.123, 9.147], [9.034, 8.135, 17.527], [7.77, 8.371, 16.465], [2.822, 4.46, 10.227], [0.644, 3.569, 9.056], [4.739, 2.2, 7.901], [10.146, 8.079, 6.773], [4.772, 8.794, 7.162], [9.008, 0.464, 12.562], [6.522, 4.073, 8.236], [7.016, 1.912, 6.624], [3.622, 9.763, 9.341], [6.17, 6.789, 8.283], [6.534, 9.706, 10.975], [5.922, 2.996, 7.145], [5.887, 7.631, 6.909], [7.368, 0.522, 14.895], [8.675, 8.676, 7.257], [1.921, 1.874, 13.706], [8.685, 10.321, 7.306], [1.121, 2.726, 11.406], [0.257, 4.085, 6.448], [2.465, 3.141, 7.073], [9.818, 6.203, 13.142], [2.119, 8.528, 7.591], [7.323, 1.287, 9.072], [10.026, 3.853, 7.902], [3.101, 0.407, 7.005], [5.366, 3.873, 5.885], [3.965, 4.865, 11.322], [0.922, 7.451, 7.654], [7.672, 3.886, 13.307], [1.959, 5.364, 13.956], [9.201, 5.213, 8.302], [2.837, 6.665, 13.49], [5.311, 5.282, 10.35], [3.167, 1.871, 7.753], [7.318, 8.254, 6.419], [9.603, 2.642, 21.944], [8.248, 9.646, 23.404], [2.997, 6.142, 23.414], [8.248, 6.142, 23.406], [9.616, 6.141, 21.937], [6.946, 4.39, 23.043], [9.616, 9.644, 21.936], [1.412, 4.947, 18.612], [2.348, 2.367, 18.292], [9.445, 9.519, 19.809], [1.701, 7.892, 23.044], [6.953, 7.893, 23.036], [0.085, 6.327, 16.042], [8.189, 0.906, 21.454], [5.798, 2.644, 23.472], [0.109, 4.957, 14.739], [7.891, 8.078, 19.39], [2.94, 4.385, 21.463], [6.574, 8.001, 17.513], [1.693, 0.894, 23.051], [3.955, 7.747, 17.693], [6.698, 5.208, 13.143], [3.564, 0.327, 14.936], [6.132, 5.515, 16.184], [6.07, 6.527, 14.433], [0.546, 2.642, 23.474], [5.468, 4.39, 21.659], [5.357, 2.511, 17.154], [3.057, 4.183, 19.28], [4.364, 6.143, 21.942], [0.22, 4.39, 21.661], [5.808, 6.148, 23.464], [4.267, 2.624, 19.928], [4.51, 4.339, 17.874], [2.952, 7.895, 21.46], [5.467, 0.896, 21.66], [4.351, 2.644, 21.951], [1.858, 10.052, 18.916], [3.298, 0.908, 19.343], [6.768, 6.09, 19.27], [5.809, 9.641, 23.466], [1.029, 7.715, 18.538], [5.478, 7.894, 21.648], [1.046, 3.544, 15.731], [6.946, 0.895, 23.043], [7.004, 9.858, 19.251], [4.363, 9.644, 21.944], [0.179, 9.57, 17.919], [2.989, 2.645, 23.432], [2.873, 8.059, 19.283], [8.19, 4.384, 21.455], [8.034, 4.329, 19.322], [0.556, 6.146, 23.468], [4.193, 9.566, 19.836], [2.997, 9.646, 23.416], [4.598, 0.85, 17.771], [0.22, 0.897, 21.66], [2.938, 0.906, 21.465], [5.294, 6.264, 17.903], [7.748, 9.927, 16.025], [1.695, 4.39, 23.05], [8.24, 2.644, 23.423], [8.917, 4.735, 17.653], [0.23, 7.893, 21.651], [6.456, 1.614, 15.652], [8.203, 7.895, 21.45], [8.27, 0.985, 19.242], [-0.03, 6.045, 18.014], [9.327, 6.203, 19.778], [0.556, 9.64, 23.467], [4.021, 2.9, 15.598], [6.991, 2.651, 18.485], [6.659, 6.314, 11.516], [2.875, 4.417, 15.327], [1.938, 1.536, 16.051], [8.649, 4.101, 14.6], [0.139, 7.915, 13.349], [2.503, 9.178, 14.909], [9.577, 0.745, 17.84], [4.553, 1.802, 13.653], [3.906, 6.147, 19.725], [4.185, 3.638, 12.307], [7.694, 7.503, 15.144], [5.399, 9.578, 18.2], [1.98, 8.0, 13.498], [7.874, 4.721, 16.168], [8.731, 0.968, 14.096]]}, "run_times": ["melt and quench of 2 cells with the learned potential PET-MAD, 64 runs (159 atoms): 2,558 to 6,768 s each on 4 vCPUs (AMD EPYC, Intel Xeon).", "r²SCAN relaxation, 128 runs (159 atoms): 116 to 1,027 s each on 16 vCPUs (AMD EPYC, Intel Xeon).", "HSE06 single point, 4 runs (159 atoms): 545 to 753 s each on 16 vCPUs (Intel Xeon)."]}